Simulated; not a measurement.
{"formula": "LiMgPO4", "space_group": "Pnma", "property": "relaxed structure and ground state", "method": {"name": "HSEsol", "program": "dft", "in_general": "The crystal is relaxed with density functional theory in a plane-wave PAW code, using HSEsol, a hybrid of PBEsol with a quarter of exact exchange at short range, with spin. DFT starts from a learned potential's guess (PET-MAD or PET-OMat) where that lies near the starting structure, and from the starting structure too where the guess goes far. A few collinear magnetic orders are tried wherever a moment survives, and the relaxation keeps the starting symmetry unless such an order lowers it. All this is at 0 K, for perfectly ordered crystals, without zero-point energy, spin–orbit coupling, a Hubbard U or long-range dispersion forces. Here r²SCAN relaxes each crystal first and searches its magnetic orders. HSEsol then relaxes it again on a coarser k-mesh, and its energy is corrected to the usual mesh by the change that r²SCAN shows between the two. In HSE06, where we tested it, that leaves an error of about 2 meV per atom in an insulator, and up to 20 in a metal. Where both functionals give a crystal no moments and a gap of over 0.15 eV, and r²SCAN shows that the coarser mesh displaces its structure, that is corrected in the same way.", "caveats": ["HSEsol keeps HSE06's screening length, which HSE06's authors chose partly by its agreement with 13 solids' measured band gaps, and this crystal may have been among them."]}, "structure": {"cell": {"a": 10.068, "b": 5.854, "c": 4.647}, "sites": [["Li", "4a", 0, 0, 0], ["Mg", "4c", 0.2227, 0.25, 0.483], ["P", "4c", 0.4057, 0.25, 0.9175], ["O", "4c", 0.0476, 0.25, 0.7006], ["O", "4c", 0.3997, 0.25, 0.2436], ["O", "8d", 0.1658, 0.5432, 0.2801]], "relaxed_in": "HSEsol", "starting_structure": "a measured one from the Crystallography Open Database", "before_relaxation": {"space_group": "Pnma", "cell": {"a": 10.147, "b": 5.909, "c": 4.692}, "sites": [["Li", "4a", 0, 0, 0], ["Mg", "4c", 0.2217, 0.25, 0.482], ["P", "4c", 0.4048, 0.25, 0.9169], ["O", "4c", 0.0463, 0.25, 0.6986], ["O", "4c", 0.3983, 0.25, 0.241], ["O", "8d", 0.1664, 0.5442, 0.2804]]}}, "values": {"volume_Å3_per_atom": 9.78, "density_g_per_cm3": 3.06, "formation_energy_eV_per_atom": -2.742, "band_gap_eV": 7.63, "least_direct_gap_eV": 7.63, "magnetic_order": "none"}, "measured": ["Measured at an unlisted temperature: a = 10.147 Å, b = 5.909 Å and c = 4.692 Å (Journal of Crystallographic and Spectroscopic Research 12, 99, 1982; COD 1530053). The relaxed volume is 2.6% smaller. In the measured cell, the relaxed fractional coordinates put every atom within 0.02 Å of its measured place."], "notes_on_the_results": {"notes": ["Relaxed LiMgPO₄: space group Pnma, 28 atoms in the primitive cell, 9.78 Å³ per atom, 3.06 g/cm³", "Neighbours: Li has 6 O (2 at 2.08, 2 at 2.13 and 2 at 2.14 Å) [LiO₆ octahedron, angles 72 to 108°]. Mg has 6 O at 2.03 to 2.15 Å [MgO₆ octahedron, angles 68 to 115°]. P has 4 O (1 at 1.52, 1 at 1.53 and 2 at 1.55 Å). O1 has 1 P at 1.53 Å, 1 Mg at 2.03 Å and 2 Li at 2.08 Å. O2 has 1 P at 1.52 Å, 1 Mg at 2.10 Å and 2 Li at 2.14 Å. O3 has 1 P at 1.55 Å, 2 Mg at 2.04 and 2.15 Å and 1 Li at 2.13 Å. The shortest Li–Li distance is 2.93 Å, Li–Mg 3.15 Å and Mg–Mg 3.78 Å.", "Formation energy: −2.742 eV per atom, from bcc Li (space group Im-3m), hcp Mg (space group P6_3/mmc), black P (space group Cmce; measured enthalpies start from red P or else from white P, which lies higher) and O₂ molecules.", "Magnetism: no moments.", "r²SCAN had relaxed the crystal to 9.96 Å³ per atom.", "Band gap (HSEsol): 7.63 eV, direct, at Γ. On this structure r²SCAN's gap is 6.63 eV, and direct."]}, "run_times": {"this_calculation": ["The learned potential PET-MAD, first guess at the structure, which DFT may not use (28 atoms): 13 s on 4 vCPUs (AMD EPYC).", "r²SCAN single point, 2 runs (28 atoms): 18 s (18 k-points) and 53 s (36 k-points, spin-polarised) on 4 vCPUs (Intel Xeon).", "r²SCAN single point, 2 runs (28 atoms, 144 k-points): 9 s each on 16 vCPUs (AMD EPYC).", "r²SCAN relaxation (28 atoms, 36 k-points, 5 steps): 7 s on 16 vCPUs (AMD EPYC).", "HSEsol relaxation (28 atoms, 18 k-points, 6 steps): 3.1 min on 16 vCPUs (AMD EPYC).", "r²SCAN single point with band energies (28 atoms, 36 k-points, bands at 72 k-points): 9 s on 16 vCPUs (Intel Xeon).", "r²SCAN single point with band energies (28 atoms, 36 k-points, bands at 4 k-points): 26 s on 4 vCPUs (Intel Xeon).", "HSEsol single point (28 atoms, 16 k-points): 18 s on 16 vCPUs (AMD EPYC).", "Together these used 71 vCPU-minutes."]}}